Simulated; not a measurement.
{"formula": "SrGa2Si2O8", "space_group": "P2_1/c", "property": "point defect", "of": {"defect": "P on Si's site", "site": ["Si", "4e", 0.4463, 0.7008, 0.062]}, "method": {"name": "r²SCAN supercell at one k-point, searched from several starting structures in PBEsol, corrected for its size, and set against HSE06's band edges", "program": "VASP 6.6.1, with our DFT code for the band edges and the permittivity, and pydefect 0.10.1 for the correction"}, "notes": ["The remaining notes are on the crystal's structure and ground state.", "The gap in r²SCAN is typically 20 to 30% too narrow, by our tests."], "caution": "Some of these results are doubtful; see the notes after them.", "values": {"host_band_gap_eV": 5.97, "stable_charges": [1, 0], "further_charges_may_be_stable": true, "transition_levels": [{"charges": "+1/0", "above_valence_band_eV": 5.06, "below_conduction_band_eV": 0.91, "kind": "electron localised at the defect"}], "formation_energy_with_fermi_level_at_valence_band_top_eV": {"+1": -3.44, "0": 1.62, "-1": 7.7}, "formation_energy_with_fermi_level_in_mid_gap_eV": -0.45, "growth_for_these_energies": {"favours_the_defect": "most", "chemical_potentials_from_elements_at_0_K_eV": {"P": -0.81, "Si": -2.42}, "in_equilibrium_with": ["solid Ga₂O₃ from the Materials Project", "solid SiO₂ from the Materials Project", "solid GaP from the Materials Project", "solid Sr₃(PO₄)₂ from the Materials Project"]}, "unpaired_electrons": {"+1": 0, "0": 1}, "capture_of_a_carrier": {"charge_before": 0, "captures": "hole", "zero_phonon_line_eV": 5.06, "relaxation_energy_eV": 2.41, "mean_phonon_energy_meV": 54, "huang_rhys_factor": 44.6, "classical_barrier_to_nonradiative_capture_eV": 0.72, "emission_peak_if_radiative_eV": 2.64, "emission_width_at_300_K_eV": 0.96}}, "structure": {"cell": {"a": 8.406, "b": 9.512, "c": 9.01, "beta": 90.72}, "sites": [["Sr", "4e", 0.2484, 0.0865, 0.1113], ["Ga", "4e", 0.0731, 0.6902, 0.0534], ["Ga", "4e", 0.4305, 0.0747, 0.7282], ["Si", "4e", 0.0595, 0.0817, 0.7435], ["Si", "4e", 0.4463, 0.7008, 0.062], ["O", "4e", 0.0115, 0.0689, 0.3098], ["O", "4e", 0.0593, 0.6285, 0.6232], ["O", "4e", 0.0635, 0.1932, 0.6074], ["O", "4e", 0.2365, 0.0741, 0.8197], ["O", "4e", 0.2747, 0.6441, 0.0067], ["O", "4e", 0.4261, 0.1965, 0.5727], ["O", "4e", 0.4382, 0.6363, 0.6193], ["O", "4e", 0.4842, 0.0985, 0.3058]], "relaxed_in": "r²SCAN", "starting_structure": "a calculated one from the Materials Project"}, "ground_state": {"method": "r²SCAN", "program": "our DFT code", "energy_above_hull_meV_per_atom": 0, "magnetic_order": "none"}, "notes_on_the_results": {"notes": ["Charges from +1 to −1 were calculated, in a supercell of 104 atoms whose images lie 12.2 Å apart. There, at one mean-value k-point, away from Γ, VASP relaxed 13 defect structures with PBEsol, and then, with r²SCAN, the best at each charge that the defect held. A relaxation stops, often at its first step in the second functional, once it is predicted to gain under 4 meV more in the first or 8 meV in the second, and that gain is counted. One that runs out of steps may have up to 50 meV left. The size correction (after Kumagai and Oba) uses a static permittivity of 6.5 to 7.1 by axis. Of two sites it is on the one that is lowest at a charge of +1, by 0.07 eV in PBEsol. Its other charges were started only there, and on another site its levels may differ.", "Aligned by the mean electrostatic potential, HSE06's valence-band top lies 0.85 eV below r²SCAN's, and its conduction-band bottom 0.36 eV above r²SCAN's, whose gap is 4.76 eV with the supercell's settings. Unless it is said below, a deep level stays put while those edges move, so its depth changes by that edge's shift.", "At the level (+1/0) the electron is localised on a single Ga (one with 4 O neighbours). Its energy is taken from the orbital that it fills, in the distorted cell with that orbital empty, since r²SCAN would spread it out, and moves with the conduction-band bottom from r²SCAN to HSE06. It isn't known whether the defect can turn negative, since no starting structure put a second electron into the first one's distortion.", "At a charge of +1, it has 4 O at 1.54 Å, where Si had 4 O at 1.61 to 1.64 Å. At a charge of 0 the defect has the localised electron. 50% of its orbital is on one Ga, with 36% in all on three O nearby. The Ga's 4 bonds to O, of 1.81 to 1.88 Å, lengthen by between 0.09 and 0.37 Å. The Ga moves 0.32 Å relative to those neighbours.", "At a charge of −1 it or the atoms near it can rearrange, but the best such structure that was found misses being stable by 0.11 eV where it comes nearest: it has 3 O at 1.58 Å, where Si had 4 O at 1.61 to 1.64 Å (of which 1 O is now 2.78 Å away), and lies 0.3 Å off the site, and one O atom has moved 1.5 Å away from the defect's site.", "At a charge of 0 the defect can capture a hole from the valence-band top, which frees 5.06 eV. The atoms then move, by 5.4 amu^½ Å in mass-weighted distance, and give 2.41 eV to phonons, so the emission peaks at 2.64 eV. Of that relaxation, 0.37 eV is the correction for the cell's size, mostly for the ions' polarisation beyond it. The motion and its forces are only those within the cell. By the forces that set off that motion, the phonons' mean energy is 54 meV, and so the Huang–Rhys factor is 45. That makes the band 0.85 eV wide at half its height in the cold, and 0.96 eV at 300 K. The two states' parabolas cross 0.72 eV up, which is the classical barrier to capture without light. Any error in HSE06's gap passes into these energies. Stiff modes rule the phonons' mean energy, so the Huang–Rhys factor is a lower bound. The hole is taken from its band's edge, though by this method it first traps itself in this crystal, by 0.92 eV, which would lower the zero-phonon line by as much. In our tests in GaN, this method's emission peaks were 0.15 to 0.9 eV too low.", "At a charge of +1 at least one starting structure didn't settle, or rearranged the whole cell, and is left out.", "O₂ is taken as no richer than at 1000 K and 1 bar, and all else is at 0 K. With the Fermi level less than 3.44 eV above the valence-band top its energy is below zero, so it would form until it had pushed the Fermi level back.", "Only the nearest neighbours are listed, so longer bonds may be left out. HSE06 often makes so wide a gap too narrow, by a few tenths of an eV or, in the widest, by over 2 eV, so levels may lie further from one edge or both than is given, and one just inside the true gap may be missed. The edges' error also passes into the formation energies of charged states, and of those with a shallow or localised carrier.", "The remaining notes are on the crystal's structure and ground state.", "Learned potentials relaxed some other structures of this formula and put them higher, and DFT didn't calculate them, so one may still be lower."], "on_the_method": {"known_error": "Twenty donors' levels were 0.15 eV from measured ones on average, but the seven deeper than 0.1 eV were 0.4 off and the worst 1.4; formation energies were 0.5 eV off for Schottky and Frenkel pairs, nearly all in halides, and a like calculation of neutral oxygen vacancies was 0.8 eV off."}}, "run_times": {"this_property": ["Our DFT code, r²SCAN single point (52 atoms, 16 k-points): 17 s on 16 vCPUs (Intel Xeon).", "Our DFT code, HSE06 single point (52 atoms, 8 k-points): 2.5 min on 32 vCPUs (Intel Xeon).", "Our DFT code, r²SCAN single point with band energies (52 atoms, 36 k-points, bands at 4 k-points): 33 s on 16 vCPUs (Intel Xeon).", "Our DFT code, r²SCAN DFPT Γ-point phonons, permittivity and Born charges with their ground state (52 atoms, 16 k-points, further k-points of its own for the field's response): 5.0 min on 16 vCPUs (Intel Xeon).", "pydefect, finite-size charge corrections, 18 runs: 2 to 3 s each on 4 vCPUs (AMD EPYC), summing to 42 s.", "Its runs, timed or not, include those on the perfect crystal, and any on an element, but not those behind its hull of competing phases."]}}